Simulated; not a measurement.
{"formula": "ZrCu", "space_group": "Cm", "property": "surface energy and work function", "of": {"face": "(1 1 0)", "terminations": ["Cu, with Zr at 0.20 Å and Zr at 0.63 Å beneath it as cut", "Zr, with Cu at 0.18 Å and Zr at 0.73 Å beneath it as cut"]}, "method": {"name": "r²SCAN on a slab", "program": "dft", "known_error": "In our r²SCAN tests on four faces of Fe and Ni, work functions were 0.25 to 1.0 eV too low, and Fe's mean surface energy matched measurement; other magnets' are untested."}, "notes": ["The slab was started in the crystal's magnetic order, and no other was tried at the face.", "The surface stress is rough: in our test on one face of a metal, it went from 0.8 to 1.9 N/m with the mesh and the thickness.", "The slab's two sides differ, so its energy and stress are their means, and any pair of numbers is in the order of the terminations.", "The slab is bare and stoichiometric. A learned potential (PET-OMat) chose its cut and starting positions, from which r²SCAN relaxed it, with its middle held. A reconstruction may have been missed, and no other thickness was tried."], "caution": "The crystal's structure or ground state is in some doubt; see the notes after the results.", "structure": {"cell": {"a": 6.57, "b": 8.228, "c": 5.27, "beta": 102.96}, "sites": [["Zr", "2a", 0, 0, 0], ["Zr", "2a", 0.4974, 0, 0.0306], ["Zr", "4b", 0.1344, 0.2785, 0.6106], ["Cu", "2a", 0.3053, 0, 0.4727], ["Cu", "2a", 0.8922, 0, 0.4578], ["Cu", "4b", 0.2866, 0.2505, 0.1704]], "relaxed_in": "r²SCAN", "starting_structure": "a calculated one from the Materials Project", "slab": {"atoms": 24, "thickness_A": 15.2, "surface_cell": {"a": 5.26, "b": 5.27, "gamma": 98.0}}}, "values": {"mean_surface_energy_J_per_m2": 1.73, "work_function_eV": [3.95, 3.96], "mean_tensile_surface_stress_averaged_over_directions_N_per_m": 0.9, "outer_atoms_move_out_from_slab_middle_A": [{"Cu": -0.26}, {"Zr": -0.17}]}, "ground_state": {"method": "r²SCAN", "program": "dft", "energy_above_hull_meV_per_atom": 21, "magnetic_order": "ferromagnetic", "kind_of_order_is_decided_in_this_method": false}, "notes_on_the_results": {"notes": ["The cut breaks 21.8 Zr–Cu (2.73 to 3.03 Å), 21.8 Zr–Zr (3.15 to 3.65 Å) and 7.3 Cu–Cu (2.55 to 3.29 Å) bonds per nm², for the two new faces together.", "Another cut of this face gives 1.7 J/m², as the mean of its two sides.", "The remaining notes are on the crystal's structure and ground state.", "The magnetic order is undecided, since the lowest states are too close to rank with confidence. DFT often gives a metal weak moments that the real one lacks, so this one's may not be real."]}, "run_times": {"this_property": ["The learned potential PET-OMat, first guess at the structure, which DFT may not use (8 atoms): 9 s on 4 vCPUs (AMD EPYC).", "The learned potential PET-OMat, screening and relaxations of candidate slabs, 3 runs (at most 96 atoms): from 64 s (1 face) to 4.8 min (13 faces) on 16 vCPUs, summing to 7.1 min.", "r²SCAN relaxation in a fixed cell, 4 runs (24 atoms, spin-polarised, cell with vacuum): from 3.2 min (49 k-points, 5 steps) to 17 min (42 k-points, 8 steps) on 16 vCPUs (AMD EPYC), summing to 33 min.", "r²SCAN single point, 10 runs (spin-polarised): from 2.4 min (8 atoms, 1,573 k-points) to 10 min (24 atoms, 99 k-points, cell with vacuum) on 16 vCPUs (AMD EPYC), summing to 52 min.", "Together these used 25 vCPU-hours.", "These runs were for 4 cuts of its faces together."]}}